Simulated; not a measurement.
{"material": "amorphous Ga₂Sr₂O₅ on Si", "family": "amorphous insulators on silicon, germanium and other cubic channels", "design": {"channel": "Si", "host": "Ga", "guest": "Sr", "share": 0.5, "nitrogen": 0}, "what": "one periodic stack of amorphous Ga₂Sr₂O₅ and Si(001), with two interfaces", "formula": "Ga28Sr28O86Si88", "method": "A stack is periodic, with two abrupt interfaces on Si(001), and has no native oxide, interlayer, hydrogen or fixed charge. The insulator has just enough extra anions to take the electrons of the faces' cut bonds. The insulator was melted and quenched between the faces by the learned potential PET-MAD, with every mass set to 25 u, under restraints that keep the channel whole, its back bonds free of anions, the anions apart and the film unpolarised. Then r²SCAN relaxed it for up to about eight steps at one k-point, with the channel's inner planes held, and lined up the two sides by the potentials at their atoms. The insulator's edges are medians over 6 cells of the glass alone, which PET-MAD quenched and r²SCAN relaxed. They are from PBE0 with 1/ε∞ of exact exchange, in one snapshot of PET-MAD's zero-point and 300 K vibrations. The channel's edges are HSE06's at r²SCAN's lattice, with the valence edge raised as spin–orbit coupling raises r²SCAN's. The code is our DFT code, but for the channel's lattice and spin–orbit shift and the glass's ε∞, which are VASP's.", "check_against_measurements": {"summary": "This method failed its check, against internal photoemission from one group on 12 channels and photoemission from seven groups on silicon. Between channels, a change in the insulator's conduction edge over the channel's valence edge was 0.68 eV off (root mean square), where 0.5 was allowed and predicting no change gives 0.70. A change of insulator was 0.69 eV off for electrons, against 0.64, and 0.87 for holes, against 0.92. Without silica, both were about twice as far off as predicting no change. Against internal photoemission, the conduction edges of insulators other than silica lay 0.5 eV too low on silicon, on average, and 0.5 eV too high on germanium. Barriers for holes were 0.7 eV too high on average, and Al₂O₃'s and HfO₂'s on silicon 0.9 to 2.3 eV too high. Nine of the alloy channels weren't compared, SiGe among them. The channel's gap, which the barrier for electrons subtracts, is unchecked, as are the density, the permittivity and the bonds.", "properties": {}}, "caveats": ["The potential feels no long-range field, and it sets where the ions near the interface end up, and so the interface's dipole. Melting eight pairs again in r²SCAN moved their mean barriers by up to 0.7 eV, and the standard errors leave that out.", "A stack has a gap if r²SCAN gives it over 0.3 eV at its one k-point. The others are averaged in, and the mean is unsound if they are the majority.", "By our own rule, a cell is partly crystallised if its cations' strongest Bragg peak is over half a perfect crystal's. Glassy ones have 0.15 to 0.4 of it, and some lie between.", "The hybrid's gaps of these glasses can miss those of real films by about 2 eV either way. Silica's is 9.9 eV against a measured 8.9 (Afanas'ev and Stesmans, 2000)."], "this_stack": {"electron_barrier_ev": 0.489, "hole_barrier_ev": 3.655, "r2scan_gap_at_one_k_point_ev": 0.875}, "mean_of_all_stacks": {"electron_barrier_ev": 0.602, "hole_barrier_ev": 3.541, "percent_with_a_gap": 90.0}, "partly_crystallised": false, "strongest_bragg_peak_of_the_cations": 0.173, "mean_atom_of_the_channel_faces": {"bonds_to_insulator_anions": 2.0, "bonds_to_insulator_cations": 0.0, "bonds_along_the_face": 0.0, "share_with_under_four_bonds": 0.0}, "largest_force_left_ev_angstrom": 0.066, "quench_ps": 14.1, "structure_from_learned_potential": {"lattice_angstrom": [[10.88, 0.0, 0.0], [0.0, 10.88, 0.0], [0.0, 0.0, 34.798]], "sites_fractional": [["Si", 0.9854, 0.9823, 0.3911], ["Si", 0.27, 0.2724, 0.3928], ["Si", 0.0164, 0.5249, 0.3925], ["Si", 0.2254, 0.7302, 0.3951], ["Si", 0.5169, 0.0264, 0.3941], ["Si", 0.7313, 0.227, 0.3923], ["Si", 0.4806, 0.4755, 0.3928], ["Si", 0.7762, 0.7661, 0.391], ["Si", 0.1262, 0.3797, 0.3538], ["Si", 0.3757, 0.1289, 0.3531], ["Si", 0.1299, 0.8757, 0.3531], ["Si", 0.3722, 0.623, 0.3549], ["Si", 0.6244, 0.3717, 0.353], ["Si", 0.8753, 0.1247, 0.3527], ["Si", 0.6229, 0.8757, 0.3547], ["Si", 0.8769, 0.6245, 0.3509], ["Si", 0.0013, 0.2521, 0.3142], ["Si", 0.2524, 0.0017, 0.3138], ["Si", 0.0027, 0.7521, 0.3127], ["Si", 0.2498, 0.5013, 0.3132], ["Si", 0.5004, 0.2501, 0.3127], ["Si", 0.7492, 0.9986, 0.3135], ["Si", 0.4984, 0.7493, 0.3149], ["Si", 0.7484, 0.4985, 0.3135], ["Si", 0.125, 0.125, 0.2736], ["Si", 0.375, 0.375, 0.2736], ["Si", 0.125, 0.625, 0.2736], ["Si", 0.375, 0.875, 0.2736], ["Si", 0.625, 0.125, 0.2736], ["Si", 0.875, 0.375, 0.2736], ["Si", 0.625, 0.625, 0.2736], ["Si", 0.875, 0.875, 0.2736], ["Si", 0.0, 0.0, 0.2345], ["Si", 0.25, 0.25, 0.2345], ["Si", 0.0, 0.5, 0.2345], ["Si", 0.25, 0.75, 0.2345], ["Si", 0.5, 0.0, 0.2345], ["Si", 0.75, 0.25, 0.2345], ["Si", 0.5, 0.5, 0.2345], ["Si", 0.75, 0.75, 0.2345], ["Si", 0.125, 0.375, 0.1954], ["Si", 0.375, 0.125, 0.1954], ["Si", 0.125, 0.875, 0.1954], ["Si", 0.375, 0.625, 0.1954], ["Si", 0.625, 0.375, 0.1954], ["Si", 0.875, 0.125, 0.1954], ["Si", 0.625, 0.875, 0.1954], ["Si", 0.875, 0.625, 0.1954], ["Si", 0.0, 0.25, 0.1563], ["Si", 0.25, 0.0, 0.1563], ["Si", 0.0, 0.75, 0.1563], ["Si", 0.25, 0.5, 0.1563], ["Si", 0.5, 0.25, 0.1563], ["Si", 0.75, 0.0, 0.1563], ["Si", 0.5, 0.75, 0.1563], ["Si", 0.75, 0.5, 0.1563], ["Si", 0.125, 0.125, 0.1172], ["Si", 0.375, 0.375, 0.1172], ["Si", 0.125, 0.625, 0.1172], ["Si", 0.375, 0.875, 0.1172], ["Si", 0.625, 0.125, 0.1172], ["Si", 0.875, 0.375, 0.1172], ["Si", 0.625, 0.625, 0.1172], ["Si", 0.875, 0.875, 0.1172], ["Si", 0.0042, 0.9952, 0.0784], ["Si", 0.2531, 0.2476, 0.0776], ["Si", 0.0016, 0.4973, 0.077], ["Si", 0.2506, 0.7502, 0.0774], ["Si", 0.5023, 0.9996, 0.0767], ["Si", 0.7536, 0.2472, 0.0779], ["Si", 0.4991, 0.5029, 0.0793], ["Si", 0.7517, 0.7491, 0.0775], ["Si", 0.1294, 0.373, 0.038], ["Si", 0.3777, 0.1224, 0.0367], ["Si", 0.1257, 0.8699, 0.0371], ["Si", 0.3806, 0.6315, 0.0387], ["Si", 0.626, 0.377, 0.0421], ["Si", 0.8849, 0.1233, 0.0397], ["Si", 0.6331, 0.8801, 0.0374], ["Si", 0.8748, 0.6197, 0.0378], ["Si", 0.0284, 0.2243, 0.9998], ["Si", 0.2347, 0.0107, 0.9981], ["Si", 0.982, 0.7577, 0.9986], ["Si", 0.2739, 0.4854, 0.0017], ["Si", 0.488, 0.2751, 0.0015], ["Si", 0.7818, 0.9858, 0.9991], ["Si", 0.5266, 0.7383, 0.9988], ["Si", 0.7273, 0.5141, 0.0002], ["O", 0.3019, 0.8538, 0.7533], ["Sr", 0.5495, 0.9761, 0.5215], ["Sr", 0.2497, 0.0165, 0.4599], ["O", 0.236, 0.5884, 0.5057], ["O", 0.6332, 0.3517, 0.5082], ["Sr", 0.822, 0.8626, 0.7635], ["Ga", 0.7311, 0.302, 0.6955], ["Ga", 0.1227, 0.6047, 0.9269], ["O", 0.827, 0.6817, 0.6977], ["O", 0.7897, 0.2768, 0.4311], ["O", 0.604, 0.1887, 0.6945], ["O", 0.711, 0.4131, 0.5778], ["O", 0.9761, 0.266, 0.9593], ["Sr", 0.7474, 0.483, 0.4552], ["O", 0.2387, 0.545, 0.9607], ["Sr", 0.4759, 0.3807, 0.7633], ["O", 0.0389, 0.3076, 0.598], ["Ga", 0.729, 0.8039, 0.6747], ["Sr", 0.4338, 0.7629, 0.6061], ["O", 0.7828, 0.092, 0.7549], ["O", 0.1743, 0.1451, 0.7536], ["O", 0.4817, 0.0806, 0.7556], ["Ga", 0.6071, 0.4945, 0.536], ["O", 0.4605, 0.4136, 0.8745], ["Sr", 0.0002, 0.2606, 0.4518], ["Ga", 0.7308, 0.8556, 0.8471], ["O", 0.6573, 0.876, 0.895], ["O", 0.7445, 0.7192, 0.4342], ["O", 0.3928, 0.9765, 0.6497], ["Ga", 0.2402, 0.8788, 0.9113], ["O", 0.4599, 0.5231, 0.5583], ["O", 0.2888, 0.0595, 0.5438], ["Ga", 0.1988, 0.9792, 0.7675], ["O", 0.8483, 0.7288, 0.8551], ["O", 0.1267, 0.0582, 0.6655], ["Sr", 0.8779, 0.8808, 0.9179], ["O", 0.7101, 0.4726, 0.84], ["O", 0.7976, 0.9148, 0.6413], ["O", 0.8827, 0.8721, 0.4002], ["Sr", 0.8835, 0.4465, 0.6428], ["O", 0.7892, 0.6497, 0.7782], ["Ga", 0.274, 0.7444, 0.4944], ["Ga", 0.8928, 0.0582, 0.5339], ["Sr", 0.4968, 0.3942, 0.6166], ["O", 0.0153, 0.705, 0.9556], ["O", 0.0929, 0.9556, 0.901], ["O", 0.3871, 0.2431, 0.8137], ["O", 0.9069, 0.6049, 0.5922], ["O", 0.5157, 0.6336, 0.8862], ["O", 0.6212, 0.6217, 0.991], ["O", 0.5899, 0.5658, 0.7302], ["Ga", 0.1803, 0.38, 0.6184], ["O", 0.151, 0.859, 0.5072], ["O", 0.0133, 0.1656, 0.5164], ["O", 0.464, 0.9784, 0.4346], ["O", 0.1881, 0.6054, 0.7326], ["O", 0.4529, 0.5627, 0.8055], ["Sr", 0.2815, 0.5364, 0.8521], ["O", 0.1274, 0.4638, 0.6627], ["Ga", 0.2296, 0.9374, 0.6474], ["O", 0.2307, 0.5227, 0.5926], ["Sr", 0.9362, 0.8305, 0.4694], ["O", 0.1991, 0.7171, 0.8945], ["O", 0.1812, 0.7934, 0.6739], ["Ga", 0.227, 0.1993, 0.8043], ["O", 0.7434, 0.4534, 0.9588], ["O", 0.3088, 0.2664, 0.6179], ["O", 0.9585, 0.474, 0.4313], ["O", 0.5935, 0.1607, 0.8651], ["Sr", 0.5131, 0.753, 0.4411], ["O", 0.8237, 0.4099, 0.7292], ["O", 0.4259, 0.8061, 0.503], ["O", 0.3759, 0.3736, 0.4046], ["O", 0.2109, 0.2143, 0.4307], ["O", 0.3405, 0.1719, 0.8963], ["Sr", 0.3411, 0.1515, 0.6979], ["Sr", 0.0989, 0.6774, 0.62], ["Sr", 0.0536, 0.8681, 0.8393], ["Sr", 0.7807, 0.2601, 0.9293], ["O", 0.4907, 0.7861, 0.9564], ["O", 0.7498, 0.0416, 0.9574], ["Ga", 0.6289, 0.0599, 0.7322], ["Sr", 0.1274, 0.1806, 0.9106], ["O", 0.2152, 0.8579, 0.5977], ["Sr", 0.7861, 0.8057, 0.5762], ["O", 0.5537, 0.2488, 0.9608], ["O", 0.2378, 0.3262, 0.5409], ["O", 0.514, 0.2027, 0.5717], ["O", 0.8645, 0.2349, 0.6709], ["Ga", 0.2924, 0.4954, 0.5439], ["O", 0.6603, 0.431, 0.6646], ["O", 0.5849, 0.8866, 0.5796], ["O", 0.136, 0.1215, 0.9867], ["O", 0.6548, 0.8918, 0.716], ["O", 0.7349, 0.6004, 0.5245], ["O", 0.7786, 0.1415, 0.5662], ["O", 0.2889, 0.9543, 0.9586], ["Ga", 0.3352, 0.2018, 0.5677], ["O", 0.9967, 0.9669, 0.5673], ["O", 0.2726, 0.7788, 0.4372], ["O", 0.6071, 0.7071, 0.6507], ["Ga", 0.7637, 0.5696, 0.7331], ["Sr", 0.5047, 0.7475, 0.7625], ["O", 0.1039, 0.4721, 0.8939], ["Ga", 0.0582, 0.3033, 0.5447], ["O", 0.9733, 0.5092, 0.8187], ["Ga", 0.8515, 0.5082, 0.5534], ["O", 0.1427, 0.3367, 0.8193], ["O", 0.5419, 0.5351, 0.4302], ["Ga", 0.5152, 0.788, 0.9028], ["O", 0.2128, 0.029, 0.8185], ["Ga", 0.0165, 0.393, 0.8547], ["Ga", 0.4472, 0.2499, 0.8651], ["O", 0.1122, 0.6363, 0.4048], ["Ga", 0.5556, 0.5288, 0.8458], ["O", 0.03, 0.0159, 0.4343], ["Ga", 0.2644, 0.5025, 0.6946], ["O", 0.4012, 0.5461, 0.6647], ["Sr", 0.9471, 0.0985, 0.622], ["O", 0.9293, 0.2624, 0.8714], ["O", 0.6227, 0.8622, 0.8079], ["O", 0.3918, 0.8926, 0.8864], ["Ga", 0.5652, 0.5703, 0.6783], ["O", 0.0597, 0.882, 0.7542], ["Sr", 0.596, 0.0387, 0.6281], ["Sr", 0.5066, 0.0528, 0.9289], ["O", 0.9503, 0.4144, 0.5236], ["Sr", 0.7813, 0.1738, 0.8253], ["Sr", 0.06, 0.4373, 0.7572], ["Ga", 0.8254, 0.5878, 0.826], ["O", 0.8005, 0.9377, 0.5116], ["Sr", 0.5166, 0.4819, 0.9381], ["Ga", 0.6705, 0.261, 0.5515], ["O", 0.6271, 0.1238, 0.4032], ["O", 0.8563, 0.9706, 0.8408], ["Sr", 0.4576, 0.0126, 0.8232], ["O", 0.8802, 0.8695, 0.9885], ["Sr", 0.9788, 0.1017, 0.7162], ["Ga", 0.1628, 0.9436, 0.5542], ["O", 0.3014, 0.3676, 0.7234], ["O", 0.3827, 0.383, 0.9905], ["Ga", 0.1763, 0.7724, 0.7254]]}, "structure_after_r2scan": {"lattice_angstrom": [[10.88, 0.0, 0.0], [0.0, 10.88, 0.0], [0.0, 0.0, 34.798]], "sites_fractional": [["Si", 0.9827, 0.9817, 0.3886], ["Si", 0.2739, 0.2747, 0.3911], ["Si", 0.0177, 0.5252, 0.3909], ["Si", 0.2248, 0.7309, 0.3933], ["Si", 0.5177, 0.0241, 0.394], ["Si", 0.7277, 0.2286, 0.3912], ["Si", 0.4819, 0.4786, 0.3923], ["Si", 0.774, 0.766, 0.3899], ["Si", 0.1277, 0.3802, 0.3529], ["Si", 0.3772, 0.1277, 0.353], ["Si", 0.1292, 0.876, 0.352], ["Si", 0.373, 0.6248, 0.3545], ["Si", 0.6233, 0.3738, 0.3525], ["Si", 0.8739, 0.1273, 0.3519], ["Si", 0.6214, 0.8749, 0.3545], ["Si", 0.8761, 0.6246, 0.3505], ["Si", 0.002, 0.2526, 0.3135], ["Si", 0.253, 0.0023, 0.3132], ["Si", 0.0017, 0.7514, 0.3122], ["Si", 0.2509, 0.5022, 0.3128], ["Si", 0.5008, 0.25, 0.3124], ["Si", 0.7487, 0.9985, 0.3133], ["Si", 0.4984, 0.7495, 0.3142], ["Si", 0.7486, 0.4984, 0.313], ["Si", 0.125, 0.125, 0.2736], ["Si", 0.375, 0.375, 0.2736], ["Si", 0.125, 0.625, 0.2736], ["Si", 0.375, 0.875, 0.2736], ["Si", 0.625, 0.125, 0.2736], ["Si", 0.875, 0.375, 0.2736], ["Si", 0.625, 0.625, 0.2736], ["Si", 0.875, 0.875, 0.2736], ["Si", 0.0, 0.0, 0.2345], ["Si", 0.25, 0.25, 0.2345], ["Si", 0.0, 0.5, 0.2345], ["Si", 0.25, 0.75, 0.2345], ["Si", 0.5, 0.0, 0.2345], ["Si", 0.75, 0.25, 0.2345], ["Si", 0.5, 0.5, 0.2345], ["Si", 0.75, 0.75, 0.2345], ["Si", 0.125, 0.375, 0.1954], ["Si", 0.375, 0.125, 0.1954], ["Si", 0.125, 0.875, 0.1954], ["Si", 0.375, 0.625, 0.1954], ["Si", 0.625, 0.375, 0.1954], ["Si", 0.875, 0.125, 0.1954], ["Si", 0.625, 0.875, 0.1954], ["Si", 0.875, 0.625, 0.1954], ["Si", 0.0, 0.25, 0.1563], ["Si", 0.25, 0.0, 0.1563], ["Si", 0.0, 0.75, 0.1563], ["Si", 0.25, 0.5, 0.1563], ["Si", 0.5, 0.25, 0.1563], ["Si", 0.75, 0.0, 0.1563], ["Si", 0.5, 0.75, 0.1563], ["Si", 0.75, 0.5, 0.1563], ["Si", 0.125, 0.125, 0.1172], ["Si", 0.375, 0.375, 0.1172], ["Si", 0.125, 0.625, 0.1172], ["Si", 0.375, 0.875, 0.1172], ["Si", 0.625, 0.125, 0.1172], ["Si", 0.875, 0.375, 0.1172], ["Si", 0.625, 0.625, 0.1172], ["Si", 0.875, 0.875, 0.1172], ["Si", 0.0022, 0.9963, 0.0783], ["Si", 0.2521, 0.2479, 0.0773], ["Si", 0.9996, 0.4981, 0.0771], ["Si", 0.2494, 0.7507, 0.0775], ["Si", 0.5, 0.0005, 0.0767], ["Si", 0.751, 0.2494, 0.0779], ["Si", 0.4983, 0.5033, 0.079], ["Si", 0.7499, 0.7489, 0.0777], ["Si", 0.1265, 0.3736, 0.0382], ["Si", 0.3741, 0.1208, 0.0357], ["Si", 0.1225, 0.8688, 0.037], ["Si", 0.3772, 0.631, 0.0385], ["Si", 0.6227, 0.3769, 0.0408], ["Si", 0.8799, 0.1241, 0.0398], ["Si", 0.6284, 0.8781, 0.0378], ["Si", 0.8687, 0.617, 0.0376], ["Si", 0.0234, 0.2262, 0.0005], ["Si", 0.2262, 0.0112, 0.9977], ["Si", 0.9756, 0.757, 0.9999], ["Si", 0.2703, 0.4853, 0.0017], ["Si", 0.4826, 0.2754, 0.0008], ["Si", 0.7764, 0.9839, 0.0001], ["Si", 0.5203, 0.7388, 0.9986], ["Si", 0.7194, 0.516, 0.9983], ["O", 0.2573, 0.8563, 0.7528], ["Sr", 0.5358, 0.9979, 0.5141], ["Sr", 0.2448, 0.0176, 0.4556], ["O", 0.2091, 0.6003, 0.5007], ["O", 0.6084, 0.3654, 0.505], ["Sr", 0.7972, 0.8731, 0.7638], ["Ga", 0.6941, 0.3122, 0.6929], ["Ga", 0.1096, 0.599, 0.9287], ["O", 0.796, 0.6739, 0.6866], ["O", 0.7834, 0.2797, 0.4304], ["O", 0.5672, 0.2015, 0.6995], ["O", 0.6767, 0.4293, 0.5759], ["O", 0.9707, 0.2697, 0.96], ["Sr", 0.7514, 0.484, 0.4559], ["O", 0.233, 0.5441, 0.9604], ["Sr", 0.45, 0.4165, 0.7625], ["O", 0.003, 0.3271, 0.593], ["Ga", 0.7024, 0.8084, 0.6684], ["Sr", 0.4079, 0.7689, 0.587], ["O", 0.7558, 0.1003, 0.7537], ["O", 0.1478, 0.1514, 0.7508], ["O", 0.4566, 0.0363, 0.753], ["Ga", 0.5751, 0.5077, 0.5317], ["O", 0.4371, 0.4248, 0.8688], ["Sr", 0.9987, 0.2546, 0.4435], ["Ga", 0.7038, 0.8646, 0.8458], ["O", 0.6338, 0.8897, 0.8935], ["O", 0.7433, 0.7213, 0.4336], ["O", 0.3605, 0.006, 0.6499], ["Ga", 0.2184, 0.8735, 0.9114], ["O", 0.4271, 0.5363, 0.5537], ["O", 0.2599, 0.0766, 0.5384], ["Ga", 0.1607, 0.987, 0.7657], ["O", 0.8188, 0.7357, 0.8519], ["O", 0.0886, 0.0704, 0.6601], ["Sr", 0.8544, 0.8695, 0.9193], ["O", 0.6699, 0.4943, 0.8243], ["O", 0.7661, 0.9236, 0.6356], ["O", 0.8795, 0.8734, 0.3987], ["Sr", 0.8477, 0.4703, 0.6434], ["O", 0.8232, 0.6458, 0.7698], ["Ga", 0.2569, 0.7539, 0.4911], ["Ga", 0.8649, 0.0784, 0.5285], ["Sr", 0.4594, 0.4114, 0.6136], ["O", 0.0041, 0.7026, 0.9563], ["O", 0.0705, 0.9504, 0.9004], ["O", 0.3613, 0.2493, 0.8075], ["O", 0.8735, 0.6256, 0.5915], ["O", 0.5173, 0.6405, 0.8864], ["O", 0.6144, 0.6238, 0.9878], ["O", 0.5678, 0.5962, 0.7281], ["Ga", 0.1452, 0.396, 0.6137], ["O", 0.1341, 0.8688, 0.5039], ["O", 0.976, 0.1929, 0.5111], ["O", 0.4673, 0.978, 0.4357], ["O", 0.1427, 0.6159, 0.7279], ["O", 0.4114, 0.59, 0.8042], ["Sr", 0.2454, 0.5384, 0.8492], ["O", 0.0968, 0.4753, 0.6587], ["Ga", 0.2022, 0.9557, 0.6441], ["O", 0.1983, 0.5387, 0.5879], ["Sr", 0.9224, 0.841, 0.4685], ["O", 0.1792, 0.7124, 0.8946], ["O", 0.1539, 0.8115, 0.6707], ["Ga", 0.198, 0.2087, 0.8013], ["O", 0.7361, 0.4566, 0.9564], ["O", 0.2739, 0.284, 0.6115], ["O", 0.9587, 0.4707, 0.4291], ["O", 0.5634, 0.163, 0.8588], ["Sr", 0.514, 0.7515, 0.4442], ["O", 0.7897, 0.4188, 0.7253], ["O", 0.407, 0.8097, 0.5065], ["O", 0.3778, 0.3761, 0.4041], ["O", 0.2144, 0.2149, 0.4289], ["O", 0.3197, 0.1792, 0.8909], ["Sr", 0.3231, 0.1609, 0.701], ["Sr", 0.0717, 0.6938, 0.6178], ["Sr", 0.0273, 0.8733, 0.839], ["Sr", 0.7734, 0.2542, 0.9339], ["O", 0.479, 0.7927, 0.9571], ["O", 0.742, 0.0353, 0.9578], ["Ga", 0.6055, 0.0624, 0.7312], ["Sr", 0.111, 0.1757, 0.9108], ["O", 0.1923, 0.8751, 0.5939], ["Sr", 0.7609, 0.8261, 0.5713], ["O", 0.5444, 0.2489, 0.959], ["O", 0.2022, 0.3415, 0.5352], ["O", 0.4819, 0.2214, 0.5672], ["O", 0.8219, 0.2446, 0.6662], ["Ga", 0.2589, 0.5065, 0.5393], ["O", 0.6186, 0.4404, 0.6633], ["O", 0.56, 0.9087, 0.5737], ["O", 0.1283, 0.1224, 0.9863], ["O", 0.6437, 0.8979, 0.7116], ["O", 0.6987, 0.6205, 0.5238], ["O", 0.7472, 0.1551, 0.5612], ["O", 0.2723, 0.9589, 0.9561], ["Ga", 0.3031, 0.2189, 0.5624], ["O", 0.9723, 0.9871, 0.5613], ["O", 0.2732, 0.7836, 0.4353], ["O", 0.5697, 0.7201, 0.6459], ["Ga", 0.7396, 0.5827, 0.7284], ["Sr", 0.4703, 0.7898, 0.7536], ["O", 0.0864, 0.466, 0.8959], ["Ga", 0.0208, 0.3286, 0.5396], ["O", 0.9497, 0.5187, 0.825], ["Ga", 0.8146, 0.5287, 0.5535], ["O", 0.1102, 0.3414, 0.8182], ["O", 0.543, 0.538, 0.43], ["Ga", 0.4974, 0.793, 0.9038], ["O", 0.1793, 0.0376, 0.8165], ["Ga", 0.9919, 0.3934, 0.8575], ["Ga", 0.4231, 0.2604, 0.8592], ["O", 0.1137, 0.6357, 0.4039], ["Ga", 0.5237, 0.5522, 0.8417], ["O", 0.0268, 0.0178, 0.432], ["Ga", 0.2283, 0.5096, 0.693], ["O", 0.3677, 0.5549, 0.6645], ["Sr", 0.9155, 0.117, 0.6172], ["O", 0.9017, 0.2633, 0.8721], ["O", 0.6001, 0.8585, 0.8054], ["O", 0.3694, 0.89, 0.8856], ["Ga", 0.5312, 0.5869, 0.6761], ["O", 0.0212, 0.8984, 0.7483], ["Sr", 0.5619, 0.0468, 0.6246], ["Sr", 0.4823, 0.0612, 0.9263], ["O", 0.9148, 0.4462, 0.5211], ["Sr", 0.7557, 0.1781, 0.8241], ["Sr", 0.0065, 0.4706, 0.7595], ["Ga", 0.8015, 0.5984, 0.8215], ["O", 0.7763, 0.955, 0.5066], ["Sr", 0.5069, 0.4793, 0.9351], ["Ga", 0.6399, 0.2775, 0.5492], ["O", 0.6267, 0.1229, 0.4026], ["O", 0.8314, 0.9749, 0.836], ["Sr", 0.4263, 0.0116, 0.8232], ["O", 0.8755, 0.8688, 0.989], ["Sr", 0.9502, 0.1175, 0.7122], ["Ga", 0.1388, 0.9588, 0.55], ["O", 0.2765, 0.3811, 0.7228], ["O", 0.378, 0.3831, 0.9891], ["Ga", 0.1368, 0.7835, 0.7215]]}, "definitions": "The barrier for holes is the channel's valence edge less the insulator's, and that for electrons is the insulator's conduction edge less the channel's. By our own rule, the glass's valence edge passes over one filled level for every 20 anions, which in oxides usually puts it 0.2 to 0.7 eV under the highest, and with nitrogen can put it further. Its conduction edge passes over up to as many empty levels that are spread over fewer than ten atoms.", "run_times": ["r²SCAN and HSE06 on the channel's crystal in our DFT code (8 atoms): 26 s on 16 vCPUs (Intel Xeon).", "melt, quench and vibrations of the glass with PET-MAD, 6 runs (108 atoms): 1,003 to 1,596 s each on 4 vCPUs (AMD EPYC, Intel Xeon).", "r²SCAN relaxation of the glass in our DFT code, 6 runs (108 atoms): 214 to 1,415 s each on 16 vCPUs (Intel Xeon).", "levels of the glass in our DFT code, once with HSE06 and twice with dielectric-dependent PBE0, 6 runs (108 atoms): 373 to 773 s each on 16 vCPUs (AMD EPYC, Intel Xeon).", "melt and quench of the insulator on the channel with PET-MAD, 10 runs (230 atoms): 695 to 1,423 s each on 16 vCPUs (AMD EPYC, Intel Xeon).", "r²SCAN relaxation of the stack in our DFT code, 10 runs (230 atoms): 183 to 708 s each on 16 vCPUs (AMD EPYC, Intel Xeon)."]}